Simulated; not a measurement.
{"formula": "Y4FeAu", "space_group": "C2/c", "property": "magnetic moments under pressure", "method": {"name": "r²SCAN, from cells of slightly less and more volume with the shape and atoms relaxed, at 0 K", "program": "dft", "known_error": "In our tests of r²SCAN on three strongly magnetic metals, the net moment's fall with pressure was within 12% of the measured one in two of them, but three times too small in YFe₂, and in 29 crystals whose d ln m/d ln V was 1 or more, another meta-GGA found no magnetic order in half, and typically differed by a factor of two in the rest."}, "notes": ["The values leave out spin–orbit coupling.", "The remaining notes are on the crystal's structure and ground state.", "r²SCAN puts the magnetic metals Cr, Fe and Co too low in energy beside many of their compounds, so one that has been made can seem unstable, most of all where that element is among its competing phases.", "r²SCAN can give a metal moments that are too large, or that the real one lacks, and can choose the wrong order."], "values": {"log_moment_slope_with_log_volume": 0.84, "hydrostatic_bulk_modulus_GPa": 45.4}, "structure": {"cell": {"a": 9.019, "b": 13.225, "c": 6.321, "beta": 122.23}, "sites": [["Y", "8f", 0.1219, 0.1752, 0.0975], ["Y", "8f", 0.2067, 0.4353, 0.2843], ["Fe", "4e", 0, 0.9994, 0.25], ["Au", "4e", 0, 0.6332, 0.25]], "relaxed_in": "r²SCAN", "starting_structure": "a calculated one from the Alexandria database"}, "ground_state": {"method": "r²SCAN", "program": "dft", "energy_above_hull_meV_per_atom": 125, "magnetic_order": "antiferromagnetic"}, "notes_on_the_results": {"notes": ["With 2% less and more volume (steps of 0.02 in ln V), and the shape and atoms relaxed, in the same magnetic order, the pressure changes by +0.93 and −0.88 GPa, which is a bulk modulus of 45.4 GPa. Each 1% of volume changes a by 0.39%, b by 0.43% and c by 0.39%, and the angles too.", "The integral of the spin density's size, which is 0.91 μB per atom, changes by −1.72% when squeezed and by +1.65% when stretched, so d ln m/d ln V is 0.84."]}, "run_times": {"this_property": ["r²SCAN relaxation in a fixed cell, 9 runs (24 atoms, 144 k-points, spin-polarised): from 3.0 min (3 steps) to 5.7 min (4 steps) on 16 vCPUs (Intel Xeon), summing to 38 min."]}}